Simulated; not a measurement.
{"molecule": "MnCp(CO)2(NCMe)", "what": "The cross section and rate for the ionisation of (acetonitrile)dicarbonyl(cyclopentadienyl)manganese by electrons, with its polarisability, in the gas", "formula": "C9H8MnNO2", "ligands": {"Cp": "cyclopentadienyl", "CO": "carbonyl", "NCMe": "acetonitrile"}, "about": "Each species is calculated as one molecule in vacuum, in its lowest form found. Molecules are chosen to fill series, and some have never been made.", "series": ["The ions of MnCp(CO)2L (L neutral), in the gas"], "method": {"structure": "The lowest form found of the neutral, a singlet, from starts that the learned potential OrbMol-v2 proposed. It was relaxed in ωB97X-D3(BJ), in PySCF.", "cross_section": "The binary-encounter-Bethe (BEB) model of Kim and Rudd (Phys. Rev. A 50, 3954), a formula with no fitted constant, on the binding and kinetic energies of Hartree–Fock orbitals from PySCF 2.15.1. Those are in def2-TZVP. The level with the largest share (57%) of the orbital that ωB97X-D3(BJ)'s ion lacks is moved to ωB97M-V's vertical ionisation energy, as is any that lies above that, and the others keep Hartree–Fock's energies, which are often too deep. The rates depend strongly on those levels, so they're rougher than the peak. It's the total over all the ions that a collision gives, but leaves out excitation followed by autoionisation. Orbitals of like energies are listed together. Atoms beyond Ne have that basis uncontracted, and SBKJC core potentials, after Huo and Kim (Chem. Phys. Lett. 319, 576). Ionisation from those cores is left out.", "on_G₀W₀'s_levels": "The same sum, on ωB97X-D3(BJ)'s orbitals in that basis, with their binding energies from PySCF's G₀W₀ (density-fitted, by analytic continuation), and with no level moved. Each estimates a band of the photoelectron spectrum, without spin–orbit coupling, though beyond about 20 eV a real band often breaks up into satellites. Levels that DFT puts deeper than 40 eV only keep DFT's energies, and are marked so. A level's make-up is Löwdin's, in the free atoms' orbitals.", "dipole_and_polarisability": "ωB97M-V without its VV10 term, in PySCF, with all electrons in x2c-TZVPPall and diffuse functions. The polarisability is the electronic part alone, from the dipole in small static fields."}, "checks_against_measurements": ["On 1 measured peak cross section of a transition metal's compound, BEB on Hartree–Fock's levels is off by 0.30 Å² (2.0%), but that is too few to judge. BEB on G₀W₀'s levels is off by 9.7%.", "The rates, and the cross sections away from the peak, aren't checked.", "On 23 measured first photoelectron bands of transition metals' compounds (mostly closed shells), G₀W₀ is off by a mean of 0.25 eV (2.6%) and at most 0.7 eV, which passes the limit of 5% that was set beforehand. Their deeper levels aren't checked.", "On 16 measured polarisabilities (of hydrides, halides, three metallocenes and OsO4), ωB97M-V is off by a mean of 0.31 Å³ (3.6%), which passes the limit of 6% that was set beforehand, as do its trends. It had no case like this one, so this counts as unchecked."], "vertical_ionisation_energy_eV": {"ωB97M-V": 6.28, "PBE0-D3(BJ)": 6.36, "r²SCAN-D4": 6.55, "B2GP-PLYP-D3(BJ)": 7.14}, "Hartree–Fock_orbitals_[binding_eV,kinetic_eV,electrons]": [[8.1, 75.4, 2], [8.3, 56.7, 2], [9.3, 70.9, 2], [9.9, 110.5, 2, "moved to the ionisation energy"], [10.2, 133.5, 2], [13.5, 40.5, 2], [13.8, 37.8, 4], [14.2, 40.0, 4], [14.7, 35.5, 4], [15.5, 55.3, 2], [16.3, 53.1, 8], [16.9, 51.3, 2], [17.7, 27.0, 4], [18.2, 46.6, 2], [18.9, 28.2, 2], [19.7, 36.7, 4], [20.0, 45.3, 2], [20.7, 69.7, 2], [21.3, 61.6, 2], [25.8, 41.4, 4], [28.9, 38.2, 2], [31.5, 38.6, 2], [34.6, 60.7, 2], [39.7, 76.9, 4], [65.9, 93.1, 6], [103.6, 50.9, 2], [306.5, 435.9, 18], [424.9, 602.0, 2], [560.8, 794.4, 4]], "BEB_cross_section_Å²": {"8 eV": 0.258, "10 eV": 1.07, "12 eV": 2.09, "15 eV": 3.73, "20 eV": 8.07, "30 eV": 15.9, "50 eV": 23.3, "70 eV": 25.5, "100 eV": 25.6, "200 eV": 21.5, "500 eV": 13.2, "1000 eV": 8.14}, "its_peak": {"eV": 86, "Å²": 25.8}, "BEB_rate_coefficient_for_Maxwellian_electrons_m³_per_s": {"kT = 2 eV": {"value": 1.3e-15, "with_the_methods'_highest_and_lowest_ionisation_energies": [1e-15, 1.3e-15]}, "kT = 3 eV": {"value": 6.7e-15, "with_the_methods'_highest_and_lowest_ionisation_energies": [5.9e-15, 6.7e-15]}, "kT = 5 eV": {"value": 3.4e-14, "with_the_methods'_highest_and_lowest_ionisation_energies": [3.2e-14, 3.4e-14]}, "kT = 10 eV": {"value": 1.7e-13, "with_the_methods'_highest_and_lowest_ionisation_energies": [1.6e-13, 1.7e-13]}}, "on_G₀W₀'s_levels": {"G₀W₀_levels_[binding_eV,kinetic_eV,electrons,make-up]": [[6.4, 113.9, 2, "65% Mn 3d, 26% C 2p"], [6.8, 111.6, 2, "64% Mn 3d, 20% C 2p"], [7.1, 125.3, 2, "73% Mn 3d"], [9.0, 52.0, 4, "75% C 2p, 20% Mn 3d"], [12.3, 43.2, 2, "60% C 2p"], [12.9, 37.1, 2, "78% C 2p"], [12.9, 43.2, 4, "55% C 2p"], [13.2, 39.3, 2, "47% C 2p, 33% N 2p"], [13.3, 43.5, 2, "50% C 2p"], [13.6, 36.2, 2, "68% C 2p, 24% H 1s"], [13.7, 51.3, 2, "40% C 2p, 23% O 2p"], [14.2, 54.8, 6, "53% O 2p, 28% C 2p"], [14.6, 50.7, 4, "48% O 2p, 36% C 2p"], [15.7, 50.8, 2, "33% N 2p, 27% C 2p"], [16.5, 27.7, 4, "62% C 2p, 26% H 1s"], [17.3, 29.8, 2, "52% C 2p, 28% H 1s"], [17.4, 67.7, 2, "50% O 2p"], [17.7, 46.6, 2, "42% C 2p"], [17.8, 39.0, 4, "46% C 2p, 24% C 2s"], [18.0, 53.7, 2, "24% C 2s, 22% O 2p"], [22.3, 42.5, 4, "55% C 2s, 30% C 2p"], [25.4, 39.5, 2, "48% C 2s, 24% H 1s"], [26.7, 39.4, 2, "62% C 2s, 25% C 2p"], [29.3, 61.7, 2, "43% N 2s, 29% C 2s"], [33.1, 78.0, 4, "58% O 2s"], [57.0, 92.8, 6, "98% Mn 3p", "DFT's"], [89.7, 50.7, 2, "95% Mn 3s", "DFT's"], [280.5, 435.4, 18, "99% C 1s", "DFT's"], [393.5, 601.3, 2, "99% N 1s", "DFT's"], [523.9, 793.7, 4, "100% O 1s", "DFT's"]], "BEB_cross_section_Å²": {"8 eV": 0.461, "10 eV": 1.45, "12 eV": 2.59, "15 eV": 5.09, "20 eV": 10.9, "30 eV": 20.0, "50 eV": 27.9, "70 eV": 30.0, "100 eV": 29.9, "200 eV": 24.7, "500 eV": 15.0, "1000 eV": 9.25}, "its_peak": {"eV": 81, "Å²": 30.2}, "BEB_rate_coefficient_for_Maxwellian_electrons_m³_per_s": {"kT = 2 eV": 1.7e-15, "kT = 3 eV": 9e-15, "kT = 5 eV": 4.5e-14, "kT = 10 eV": 2.1e-13}, "agreement": "Its first level, at 6.44 eV, is 3% above ωB97M-V's vertical ionisation energy. Its peak is 17% above that on Hartree–Fock's levels, and its rate at kT = 3 eV is 33% above theirs."}, "in_ωB97M-V": {"dipole_moment_D": 6.15, "mean_polarisability_Å³": 21.3}, "atoms_in_ωB97X-D3(BJ)_Å": "Mn 0.000 0.000 0.000; C 1.694 0.581 1.214; C 1.899 -0.727 0.706; C 1.893 -0.634 -0.726; C 1.679 0.722 -1.079; C 1.550 1.485 0.129; H 1.607 0.842 2.269; H 2.053 -1.631 1.293; H 2.036 -1.459 -1.422; H 1.631 1.117 -2.093; H 1.396 2.561 0.200; C -1.107 0.882 -1.096; O -1.764 1.465 -1.843; C -0.720 -1.594 -0.385; O -1.119 -2.638 -0.665; C -2.648 0.663 3.650; C -1.798 0.444 2.480; N -1.140 0.273 1.557; H -3.310 1.524 3.475; H -3.262 -0.229 3.839; H -2.026 0.864 4.534", "run_times": ["ωB97X-D3(BJ) relaxations of a neutral species, with its vibrations, and its single points in four functionals and with spin–orbit coupling, and its ions at that structure, its Hartree–Fock orbitals and its dipole in small fields, in PySCF (21 atoms): 1,726 s on 16 vCPUs (Intel Xeon).", "ωB97X-D3(BJ) single points of a neutral and its cation, with the neutral's Hartree–Fock orbitals and G0W0 levels, in PySCF (21 atoms): 518 s on 16 vCPUs (Intel Xeon)."]}